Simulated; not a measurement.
{"formula": "TiMo", "space_group": "Cmmm", "property": "electric field gradients and quadrupole couplings", "method": {"name": "r²SCAN", "program": "dft", "known_error": "In our tests on 74 crystals, none a known magnet or with a U, 83 quadrupole couplings lay typically 10% from the measured ones, but small ones can be far off, and in four salts with nearly degenerate d orbitals Fe's Mössbauer splittings were mostly 1.6 to 3 times too large."}, "notes": ["The gradients are for atoms at rest. Vzz is the tensor's principal value of largest size. A coupling is the size of eQVzz/h, for the isotope's tabulated quadrupole moment Q (Stone, IAEA, INDC(NDS)-0833, 2021). A site's number counts its element's sites in the structure's order.", "The gradients are those of the magnetic state, whose order, uneven filling of the orbitals or slight distortion can give a site a gradient or an asymmetry that the structure's symmetry forbids. Where it makes a site's atoms differ, the largest is given. An NQR line leaves out the hyperfine field of that order, which would split it.", "The remaining notes are on the crystal's structure and ground state.", "r²SCAN can give a metal moments that are too large, or that the real one lacks, and can choose the wrong order."], "caution": "Some of these results are doubtful; see the notes after them.", "structure": {"cell": {"a": 4.446, "b": 16.172, "c": 4.449}, "sites": [["Ti", "2a", 0, 0, 0], ["Ti", "4i", 0, 0.3973, 0], ["Ti", "4j", 0, 0.1029, 0.5], ["Mo", "2c", 0.5, 0, 0.5], ["Mo", "4i", 0, 0.2038, 0], ["Mo", "4j", 0, 0.2955, 0.5]], "relaxed_in": "r²SCAN", "starting_structure": "a calculated one from the Open Quantum Materials Database"}, "values": {"sites": {"Ti1": {"Vzz_1e21_V_per_m2": 0.1, "asymmetry": 0.16, "Vzz_axis": "along b", "isotope": "49Ti", "quadrupole_coupling_size_MHz": 0.586, "highest_NQR_line_MHz": 0.125}, "Ti2": {"Vzz_1e21_V_per_m2": -1.3, "asymmetry": 0.57, "Vzz_axis": "along c", "isotope": "49Ti", "quadrupole_coupling_size_MHz": 7.75, "highest_NQR_line_MHz": 1.6}, "Ti3": {"Vzz_1e21_V_per_m2": -1.31, "asymmetry": 0.52, "Vzz_axis": "along a", "isotope": "49Ti", "quadrupole_coupling_size_MHz": 7.83, "highest_NQR_line_MHz": 1.63}, "Mo1": {"Vzz_1e21_V_per_m2": 0.3, "asymmetry": 0.6, "isotope": "95Mo", "quadrupole_coupling_size_MHz": 0.159, "highest_NQR_line_MHz": 0.045}, "Mo2": {"Vzz_1e21_V_per_m2": -0.87, "asymmetry": 0.84, "isotope": "95Mo", "quadrupole_coupling_size_MHz": 0.463, "highest_NQR_line_MHz": 0.126}, "Mo3": {"Vzz_1e21_V_per_m2": -1.26, "asymmetry": 0.5, "isotope": "95Mo", "quadrupole_coupling_size_MHz": 0.671, "highest_NQR_line_MHz": 0.193}}}, "ground_state": {"method": "r²SCAN", "program": "dft", "energy_above_hull_meV_per_atom": 44, "magnetic_order": "ferromagnetic", "kind_of_order_is_decided_in_this_method": false}, "notes_on_the_results": {"notes": ["At Ti1, a coarser mesh of k-points changes the gradient by 9%.", "At Mo1, Mo2 and Mo3, a coarser mesh of k-points may change the gradient by up to a quarter, or by 0.04 × 10²¹ V/m² where it is small.", "Where the asymmetry is near 1, Vzz's sign and axis say little.", "The remaining notes are on the crystal's structure and ground state.", "Another structure of this formula, one from Alexandria in space group Imma, lies 37 meV per atom below the crystal.", "The magnetic order is undecided, since the lowest states are too close to rank with confidence."]}, "run_times": {"this_property": ["r²SCAN single point with electric field gradients, 2 runs (10 atoms, spin-polarised): 44 s (1,188 k-points) and 2.1 min (2,688 k-points) on 16 vCPUs (Intel Xeon)."]}}